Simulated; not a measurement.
{"formula": "KSr3Cu4Cl12", "space_group": "R32", "property": "plasma frequency and Fermi velocity", "method": {"name": "r²SCAN+U+rVV10 (U = 3 eV on Cu)", "program": "The DFT code and BoltzTraP2 26.3.1", "known_error": "In our tests on 28 metals, its plasma frequencies missed the measured ones by 13% in the median and were mostly too high, most of all in the magnets Fe and FeSn, at 1.7 and 2.6 times the measured."}, "notes": ["BoltzTraP2 interpolated the bands from 146 irreducible k-points. The sums over the Fermi surface are at 300 K, without spin–orbit coupling. The plasma frequency is Drude's, unscreened. All electrons are taken to have one mean free path λ, which isn't calculated. Correlations that make electrons heavier are left out.", "These figures depend on the U, and this method can leave a real Mott insulator metallic.", "These are the figures of the magnetic order that is given, and can change much with that order.", "The remaining notes are on the crystal's structure and ground state.", "r²SCAN+U+rVV10 can choose the wrong magnetic order, or give one to a crystal that really has none."], "caution": "Some of these results are doubtful; see the notes after them.", "structure": {"cell": {"a": 14.281, "c": 10.32}, "sites": [["K", "3a", 0, 0, 0], ["Sr", "9d", 0.5489, 0, 0], ["Cu", "3b", 0, 0, 0.5], ["Cu", "9e", 0.4365, 0, 0.5], ["Cl", "9e", 0.5959, 0, 0.5], ["Cl", "9e", 0.8457, 0, 0.5], ["Cl", "18f", 0.0305, 0.1969, 0.179]], "relaxed_in": "r²SCAN+U+rVV10 (U = 3 eV on Cu)", "starting_structure": "a calculated one from the Alexandria database"}, "values": {"plasma_frequency_eV": 0.25, "rms_fermi_velocity_1e5_m_per_s": 0.29, "resistivity_times_mean_free_path_1e-16_ohm_m2": 262, "lowest_plasma_frequency_eV": 0.17, "highest_plasma_frequency_eV": 0.28, "resistivity_times_mean_free_path_along_best_axis_1e-16_ohm_m2": 216, "resistivity_times_mean_free_path_along_worst_axis_1e-16_ohm_m2": 453, "spin_polarisation_of_current_percent": -100}, "ground_state": {"method": "r²SCAN+U+rVV10", "program": "dft", "energy_above_hull_meV_per_atom": 131, "magnetic_order": "ferromagnetic", "kind_of_order_is_decided_in_this_method": false}, "notes_on_the_results": {"notes": ["The plasma frequency is 0.28 eV in the ab plane and 0.17 along c, with a root mean square of 0.25.", "The resistivity times λ is 216 × 10⁻¹⁶ Ω m² in the ab plane and 453 along c, with a harmonic mean of 262.", "The mean plasma frequency is 0.00 eV for the majority spin and 0.25 eV for the minority spin, which add in squares. In these sums the two spins have 0.00 and 0.84 states per eV and atom. With one relaxation time, the current's spin polarisation is 100%, in favour of the minority spin.", "A plasma frequency under 0.2 eV may be mostly the k-mesh's noise.", "The remaining notes are on the crystal's structure and ground state.", "The magnetic order is undecided, since the lowest states are too close to rank with confidence.", "The ground state's Fermi level lies less than 0.1 eV below a gap of about 3.5 eV, with 1 hole between them for every 20 atoms. A functional without exact exchange, or a high symmetry, can spread out a carrier that the real crystal traps.", "The crystal comes out as a metal with its U, which suits insulators: a U favours moments, and an order of charges or orbitals that would open a gap can be missed."]}, "run_times": {"this_property": ["r²SCAN+U+rVV10 single point with band energies, 5 runs (20 atoms, 6×6×6 k-mesh, spin-polarised): from 47 s (bands at 55 k-points) to 6.0 min (bands at 320 k-points) on 16 vCPUs, summing to 11 min.", "BoltzTraP2, band interpolation and Boltzmann transport, 3 runs (20 atoms, 7 bands): from 3 s (26 irreducible k-points) to 3 s (146 irreducible k-points) on 4 vCPUs (AMD EPYC), summing to 9 s.", "Together these used 3.1 vCPU-hours."]}}